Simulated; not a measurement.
{"formula": "CeIrGe", "space_group": "Pnma", "property": "magnetic moments under pressure", "method": {"name": "r²SCAN, from cells of slightly less and more volume with the shape and atoms relaxed, at 0 K", "program": "dft", "known_error": "In our tests of r²SCAN on three strongly magnetic metals, the net moment's fall with pressure was within 12% of the measured one in two of them, but three times too small in YFe₂, and in 29 crystals whose d ln m/d ln V was 1 or more, another meta-GGA found no magnetic order in half, and typically differed by a factor of two in the rest."}, "notes": ["The values leave out spin–orbit coupling.", "The remaining notes are on the crystal's structure and ground state.", "r²SCAN leaves the 4f electron of trivalent Ce at the Fermi level, which can make an insulator a metal. A partly filled 4f shell has several states in r²SCAN, and a calculation can end in one that is up to 0.1 eV per atom above the lowest.", "r²SCAN can give a metal moments that are too large, or that the real one lacks, and can choose the wrong order."], "values": {"log_moment_slope_with_log_volume": 3.95, "hydrostatic_bulk_modulus_GPa": 116}, "structure": {"cell": {"a": 7.11, "b": 4.407, "c": 7.54}, "sites": [["Ce", "4c", 0.016, 0.25, 0.1992], ["Ir", "4c", 0.2874, 0.25, 0.9109], ["Ge", "4c", 0.176, 0.25, 0.5834]], "relaxed_in": "r²SCAN", "starting_structure": "a measured one from the Crystallography Open Database"}, "ground_state": {"method": "r²SCAN", "program": "dft", "energy_above_hull_meV_per_atom": 0, "magnetic_order": "ferromagnetic"}, "notes_on_the_results": {"notes": ["With 2% less and more volume (steps of 0.02 in ln V), and the shape and atoms relaxed, in the same magnetic order, the pressure changes by +2.50 and −2.14 GPa, which is a bulk modulus of 116 GPa. Each 1% of volume changes a by 0.57%, b by 0.33% and c by 0.11%.", "The integral of the spin density's size, which is 0.30 μB per atom, changes by −8.17% when squeezed and by +7.62% when stretched, so d ln m/d ln V is 3.95. The net moment changes by −0.071 and +0.067 μB per formula unit."]}, "run_times": {"this_property": ["r²SCAN relaxation in a fixed cell, 6 runs (12 atoms, 400 k-points, spin-polarised): from 3.3 min (3 steps) to 4.9 min (4 steps) on 16 vCPUs (AMD EPYC), summing to 24 min."]}}